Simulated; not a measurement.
{"material": "amorphous P₅Te₆₀Se₃₅", "family": "selector and phase-change alloys", "design": {"base": "Te", "second": "P", "second_percent": 5, "third": "Se", "third_percent": 35, "fourth": null, "fourth_percent": 0}, "nominal_atomic_percent": {"P": 5.0, "Se": 35.0, "Te": 60.0}, "method": "A learned potential (a NEP) cooled 6 melts of about 100 atoms (starting temperature 1200 K) at 0.7 K/ps, under 0.3 GPa, and another, PET-MAD, annealed them. r²SCAN+rVV10 then relaxed each glass's atoms and volume at 0 K. The melts were cooled under a load, which was chosen to bring six trial glasses near their measured densities. So fast a quench leaves more disorder than a real glass has, and the composition may really crystallise or unmix. VASP then calculated the cells in r²SCAN+rVV10 at one k-point, without spin. A cell counts as relaxed if no force is over 0.15 eV/Å. A learned potential proposes how the ions follow a strain or a field, and directions in which it slides are pinned. That can leave one cell's modulus a fifth too high. The moduli are Voigt's averages, an upper bound. Neighbours are counted within 0.4 Å of the sum of their covalent radii but not across four-membered rings, and their means are over the atoms. The mean bond length averages each kind of bond's median. The formation energy is from the elements' crystals and molecules, whose runs had their own cutoff and k-meshes, with no correction. The electrons' responses are plain r²SCAN's. The spectrum is of independent electrons on a finer mesh, with the empty bands raised by HSE06's shift. Tauc's line is fitted where α is 100,000 to 400,000 per cm. The index is at 1550 nm, from that spectrum alone. The index leaves out the defects' absorption, below the Tauc gap or under 0.25 eV in r²SCAN. A nearly gapless cell's index can be a fifth from the others'.", "check_against_measurements": {"summary": "Against measurements on chalcogenide films and glasses, this method's mean error, and its root-mean-square error in a change, were: density 3% low and 4% (32 cases, and 1 with no value); Young's modulus 14% low and 20% (32 cases); index 7% high and 11% (18 cases); dielectric constant κ 4% high and 24% (8 cases, and 2 with no value); Tauc gap 22% low and 29% (27 cases). Over amorphous materials of all sorts, they were 1% high and 2% for 50 bond lengths, and 1% high and 13% for 53 coordination numbers. Between like materials the Tauc gap did no better than predicting no change. There were too few cases to judge dielectric constant κ. No formation energy or thermal conductivity was compared.", "properties": {"density": {"bar": "met", "least_change_taken_as_resolved": "10%"}, "Young's modulus": {"bar": "missed, with an error in a change of 20%, against a bar of 13% and 44% for predicting no change", "least_change_taken_as_resolved": "22%"}, "refractive index": {"bar": "missed, with an error in a change of 11%, against a bar of 3.5% and 22% for predicting no change", "least_change_taken_as_resolved": "13%"}, "mean bond length": {"bar": "missed, with an error in a change of 2.7% among films, against a bar of 2% and 22% for predicting no change", "least_change_taken_as_resolved": "4%"}, "mean coordination number": {"bar": "missed, with an error in a change of 13% (15% among films), against a bar of 10% and 69% for predicting no change", "least_change_taken_as_resolved": "17%"}}, "failed": {"Tauc gap, between like materials": "an error in a change of 29%, against a bar of 9% and 24% for predicting no change"}}, "remarks": ["Tauc's line is fitted to the cells' mean r²SCAN spectrum of independent electrons, raised by that much, where α is 100,000 to 400,000 cm⁻¹."], "caution": "Some of these results are doubtful; see the notes after them.", "density_g_per_cm3": {"mean": 5.201, "standard_error": 0.023, "cells": 6}, "youngs_modulus_gpa": {"mean": 19.148, "standard_error": 0.219, "cells": 4}, "refractive_index": {"mean": 4.395, "standard_error": 0.049, "cells": 4}, "tauc_gap_ev": {"mean": 0.629, "standard_error": 0.044, "cells": 4}, "mean_coordination": {"mean": 2.233, "standard_error": 0.023, "cells": 6}, "mean_bond_length_angstrom": {"mean": 2.648, "standard_error": 0.005, "cells": 6}, "formation_energy_ev_per_atom": {"mean": 0.096, "standard_error": 0.002, "cells": 6}, "reuss_lower_bound_on_youngs_modulus_gpa": 17.903, "neighbours": {"P": {"Se": {"number": 3.3, "median_distance_angstrom": 2.276}, "Te": {"number": 0.133, "median_distance_angstrom": 2.655}}, "Se": {"P": {"number": 0.471, "median_distance_angstrom": 2.276}, "Se": {"number": 0.21, "median_distance_angstrom": 2.364}, "Te": {"number": 1.267, "median_distance_angstrom": 2.603}}, "Te": {"Se": {"number": 0.739, "median_distance_angstrom": 2.603}, "Te": {"number": 1.55, "median_distance_angstrom": 2.846}}}, "spectrum": {"note": "Near and below the gap it includes the defect states that so fast a quench leaves.", "photon_energy_ev": [0.1, 0.6, 1.1, 1.6, 2.1, 2.6, 3.1, 3.6], "epsilon_2": [0.0, 8.029, 7.48, 12.872, 16.617, 16.859, 14.991, 11.928]}, "notes_on_the_results": {"remarks": ["Cell 1 gave no response to a field. Its gap in r²SCAN is under 0.25 eV, which is too narrow for a finite field.", "Cell 3 gave no response to a field. Its gap in r²SCAN is under 0.25 eV, which is too narrow for a finite field.", "Cell 4 gave no response to a field. The electrons didn't reach self-consistency.", "Cell 4 gave no elastic constants. The learned potential, which proposes the ions' moves, kept sliding into other minima.", "Cell 5 gave no elastic constants. The learned potential, which proposes the ions' moves, kept sliding into other minima.", "Cell 2's response to a field is kept, but is doubtful. Its gap in r²SCAN is under 0.25 eV on the spectrum's finer mesh, and defect levels often inflate such a cell's ε∞, which here is 19.9.", "HSE06's highest filled and lowest empty levels at Γ, which may be a defect's, lie 0.21, 0.47, 0.25, 0.91 eV apart in the cells. It puts the six levels on each side of the gap 0.31 eV further apart, on average, than r²SCAN does.", "The cells' own indices are 4.327, 4.320, 4.450, 4.515, and those cells' mean density is 5.215 g/cm³.", "These cells' mean spectrum absorbs at the index's wavelength (α is about 50,000 cm⁻¹), so that figure is the real part."]}, "run_times": ["melt and quench on a learned NEP in LAMMPS, and an anneal on PET-MAD-S 1.6, 6 runs (99 to 101 atoms): 1,042 to 1,069 s each on 4 vCPUs (AMD EPYC).", "r²SCAN+rVV10 relaxation in VASP, 6 runs (99 to 101 atoms): 1,960 to 2,733 s each on 16 vCPUs (AMD EPYC, Intel Xeon).", "r²SCAN response to a field in VASP, with no result, 3 runs: 104 to 9,471 s each on 16 vCPUs (AMD EPYC, Intel Xeon).", "r²SCAN+rVV10 elastic constants in VASP, 4 runs (99 to 101 atoms): 1,108 to 2,246 s each on 16 vCPUs (AMD EPYC, Intel Xeon).", "HSE06 levels in VASP, 4 runs (99 to 101 atoms): 193 to 439 s each on 16 vCPUs (AMD EPYC, Intel Xeon).", "r²SCAN optical spectrum in VASP, 4 runs (99 to 101 atoms): 629 to 884 s each on 16 vCPUs (AMD EPYC, Intel Xeon).", "r²SCAN response to a field in VASP (101 atoms): 2,663 s on 16 vCPUs (Intel Xeon).", "r²SCAN+rVV10 force constants in VASP (101 atoms): 828 s on 16 vCPUs (Intel Xeon).", "r²SCAN+rVV10 elastic constants in VASP, with no result, 2 runs: 268 to 299 s each on 16 vCPUs (AMD EPYC, Intel Xeon)."]}